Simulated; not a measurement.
{"property": "segregation of a dopant, solute or vacancy to a planar fault", "host": "Rh", "host_structure": "fcc", "fault": "coherent twin boundary on (1 1 1)", "guest": "Sb on a site of Rh", "series": ["Guests on sites of Rh at the coherent twin boundary on (1 1 1) in fcc Rh"], "definition": "A segregation energy is that of the cell with the guest at a site, less that with it at the reference, 8.8 Å from the fault's middle. A negative one means that the fault binds the guest.", "method": "r²SCAN, with plane waves and PAW, in a fixed periodic cell of 192 sites, in which the faults lie 18 Å apart and the guest 9.3 Å from its images. The learned potential PET-MAD, which knows no charge, relaxed 15 starts, with the guest or its neighbours pushed off each site. r²SCAN relaxed every atom, from each ideal site, keeping each start's symmetry. The plane waves faded out smoothly about a cutoff of 450 eV, with Gaussian smearing of 0.2 eV, and energies are taken to zero width. It was relaxed on 4×4×1 k-points, and its energy is on 7×7×2. The DFT code's search for lower electronic states ran on each final structure, on the coarser mesh, and included magnetic ones. PBEsol and RPBE repeated the main sites as single points on r²SCAN's structures, at 360 and 360 eV. The structures were scaled by 0.995 for PBEsol and 1.014 for RPBE, which brings the pure host to that functional's own volume. There is no spin–orbit coupling, and no vibration or temperature. Neighbours are listed out to 3.28 Å, or to 1.22 times the nearest one's distance if that is more.", "known_errors": "No segregation energy has been checked directly. The changes that they imply in an intrinsic fault's energy missed their check against four measured alloys of Cu and Ag, with 5 to 10% of solute: all fell, as measured, but the median error was 75% (8 mJ/m²), and the three of Cu fell too far. Wider or longer cells, or denser k-meshes, moved the energies of ten substitutional solutes in nonmagnetic elemental metals by 0.005 eV (5%) on average, and at most by 0.02. Larger cells weren't tried in compounds. A search with three times the starts and no symmetry changed one of 13 cases drawn at random, none of them an interstitial, by over 0.01 eV. That was Ni in TiN, by 0.06, which can leave its site in several directions. A metal's expansion is an estimate, corrected by the finer mesh's stress and a guessed stiffness, and can differ by 0.05 Å from its relaxed structure's.", "segregation_energy_on_the_site_nearest_the_fault's_middle_eV": {"r2SCAN": -0.035, "PBEsol": -0.04, "RPBE": -0.035}, "agreement": "The methods agree on the sign. They span 0.005, or 14% of their mean size.", "lowest_site_near_the_fault": {"height_ang": -2.2, "segregation_energy_eV": {"r2SCAN": -0.055, "PBEsol": -0.049, "RPBE": -0.044}}, "sites": [{"height_ang": 0.0, "segregation_energy_eV": {"r2SCAN": -0.035, "PBEsol": -0.04, "RPBE": -0.035}, "r2SCAN": {"without_the_guest": {"stacking": "hexagonal", "neighbours_ang": "6 Rh at 2.688, 6 Rh at 2.693", "bader_charge_e": -0.01}, "neighbours_ang": "6 Rh at 2.721, 6 Rh at 2.732", "move_off_the_site_ang": 0.0, "bader_charge_e": 0.71, "segregation_on_the_coarser_mesh_eV": -0.039}}, {"height_ang": -2.2, "segregation_energy_eV": {"r2SCAN": -0.055, "PBEsol": -0.049, "RPBE": -0.044}, "r2SCAN": {"without_the_guest": {"stacking": "cubic", "neighbours_ang": "3 Rh at 2.682, 6 Rh at 2.688, 3 Rh at 2.693", "bader_charge_e": 0.01}, "neighbours_ang": "6 Rh at 2.717, 3 Rh at 2.729, 3 Rh at 2.739", "move_off_the_site_ang": 0.01, "bader_charge_e": 0.74, "segregation_on_the_coarser_mesh_eV": -0.08}}, {"height_ang": -4.39, "segregation_energy_eV": {"r2SCAN": 0.02}, "r2SCAN": {"without_the_guest": {"stacking": "cubic", "neighbours_ang": "3 Rh at 2.682, 9 Rh at 2.688", "bader_charge_e": 0.0}, "neighbours_ang": "6 Rh at 2.718, 6 Rh at 2.731", "move_off_the_site_ang": 0.01, "bader_charge_e": 0.72, "segregation_on_the_coarser_mesh_eV": 0.011}}, {"height_ang": -6.58, "segregation_energy_eV": {"r2SCAN": 0.003}, "r2SCAN": {"without_the_guest": {"stacking": "cubic", "neighbours_ang": "12 Rh at 2.688", "bader_charge_e": 0.0}, "neighbours_ang": "6 Rh at 2.718, 6 Rh at 2.736", "move_off_the_site_ang": 0.0, "bader_charge_e": 0.72, "segregation_on_the_coarser_mesh_eV": 0.003}}, {"height_ang": -8.78, "role": "the reference", "stands_at_eV": 0.0, "r2SCAN": {"without_the_guest": {"stacking": "cubic", "neighbours_ang": "12 Rh at 2.688", "bader_charge_e": 0.0}, "neighbours_ang": "6 Rh at 2.719, 6 Rh at 2.735", "move_off_the_site_ang": 0.0, "bader_charge_e": 0.72}}], "change_in_the_fault's_energy_for_each_percent_of_those_sites_mJ_per_m2": {"about": "It's an estimate for dilute guests spread at random, with no segregation. One part sums the energies on the 5 atomic planes of Rh nearest the fault, and is uncertain by about 0.6, from the reference alone. The other is from the fault's own stress, as each per cent changes the lattice by +0.134%, taken as alike along all axes.", "r2SCAN": -3.6, "its_parts": {"from_the_sites": -2.7, "from_the_lattice": -1.0}}, "relaxation_volume_at_the_reference_from_the_cell's_pressure_r2SCAN_ang3": 5.5, "clean_fault_r2SCAN": {"energy_mJ_per_m2": 118, "expansion_along_the_normal_ang": 0.0, "volume_for_each_site_ang3": 13.73}, "perfect_crystal_r2SCAN": {"space_group": "Fm-3m (225)", "unstrained_cell_to_which_the_indices_refer": {"a_ang": 3.801, "b_ang": 3.801, "c_ang": 3.801, "alpha": 90.0, "beta": 90.0, "gamma": 90.0}, "bulk_modulus_at_fixed_shape_and_sites_GPa": 281}, "structures_r2SCAN": {"about": "The atoms are those nearest the guest, in Å from it, with z along the fault's normal.", "cell_ang": [[8.063, -4.655, 0.0], [0.0, 9.311, 0.0], [0.0, 0.0, 35.118]], "at_a_height_of_0.0_ang": ["Sb 0.000 0.000 0.000", "Rh 1.353 2.361 0.000", "Rh 2.721 -0.009 0.000", "Rh -1.369 -2.352 0.000", "Rh 1.369 -2.352 0.000", "Rh -2.721 -0.009 0.000", "Rh -1.353 2.361 0.000", "Rh -1.362 0.786 -2.234", "Rh -1.362 0.786 2.234", "Rh 0.000 -1.573 -2.234", "Rh 0.000 -1.573 2.234", "Rh 1.362 0.786 -2.234", "Rh 1.362 0.786 2.234", "Rh -2.691 -1.554 -2.213", "Rh -2.691 -1.554 2.213", "Rh 2.691 -1.554 -2.213", "Rh 2.691 -1.554 2.213", "Rh 0.000 3.107 -2.213", "Rh 0.000 3.107 2.213", "Rh 4.025 2.324 0.000", "Rh 0.000 -4.648 0.000", "Rh -4.025 2.324 0.000", "Rh -1.345 -0.776 -4.402", "Rh -1.345 -0.776 4.402", "Rh 0.000 1.553 -4.402", "Rh 0.000 1.553 4.402", "Rh 1.345 -0.776 -4.402", "Rh 1.345 -0.776 4.402", "Rh -2.693 3.106 -2.213", "Rh -2.693 3.106 2.213"], "at_the_reference": ["Sb 0.000 0.000 0.000", "Rh 1.359 2.354 0.000", "Rh 2.719 0.000 0.000", "Rh -1.359 -2.354 0.000", "Rh 1.359 -2.354 0.000", "Rh -2.719 0.000 0.000", "Rh -1.359 2.354 0.000", "Rh 1.363 0.787 -2.236", "Rh -1.363 -0.787 2.236", "Rh 1.363 -0.787 2.236", "Rh 0.000 -1.574 -2.236", "Rh 0.000 1.574 2.236", "Rh -1.363 0.787 -2.236", "Rh 2.688 1.552 2.203", "Rh -2.688 -1.552 -2.203", "Rh 0.000 -3.104 2.203", "Rh 2.688 -1.552 -2.203", "Rh -2.688 1.552 2.203", "Rh 0.000 3.104 -2.203", "Rh 4.032 2.328 0.000", "Rh 0.000 4.655 0.000", "Rh 4.032 -2.328 0.000", "Rh 2.695 -3.106 2.204", "Rh 1.343 -3.887 -2.204", "Rh -1.343 3.887 2.204", "Rh -2.695 3.106 -2.204", "Rh 1.344 0.776 4.409", "Rh -1.344 -0.776 -4.409", "Rh 0.000 -1.552 4.409", "Rh 1.344 -0.776 -4.409"]}, "run_times": ["r²SCAN relaxation of the perfect crystal, in the DFT code (1 atoms): 13 s on 8 vCPUs (AMD EPYC).", "r²SCAN relaxation of a fault, with single points of it and of the perfect crystal, in the DFT code (16 atoms): 461 s on 16 vCPUs (AMD EPYC).", "a search of a guest's sites and forms on the learned potential PET-MAD (192 atoms): 65 s on 16 vCPUs (Intel Xeon).", "r²SCAN runs of the wide cell without a guest, in the DFT code, 2 runs (192 atoms): 299 to 958 s each on 16 vCPUs (AMD EPYC, Intel Xeon).", "r²SCAN relaxation and single point of a guest at one site, in the DFT code, 5 runs (192 atoms): 2,621 to 5,221 s each on 32 vCPUs (AMD EPYC 9755, Intel Xeon).", "PBEsol search for the perfect crystal's volume, in the DFT code (1 atoms): 7 s on 8 vCPUs (AMD EPYC).", "PBEsol single points on r²SCAN's structures, in the DFT code, 3 runs (192 atoms): 951 to 1,452 s each on 16 vCPUs (AMD EPYC, Intel Xeon).", "RPBE search for the perfect crystal's volume, in the DFT code (1 atoms): 8 s on 8 vCPUs (AMD EPYC).", "RPBE single points on r²SCAN's structures, in the DFT code, 3 runs (192 atoms): 737 to 2,187 s each on 16 vCPUs (AMD EPYC, Intel Xeon)."]}